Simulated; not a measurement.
{"formula": "Y6FeAl2", "space_group": "P-62m", "property": "optical response and colour of a metal", "method": {"name": "r²SCAN", "program": "dft", "known_error": "In our tests on 21 metals, its reflectance near 633 nm missed the measured one by 4 percentage points in the median, but by 19 to 28 in copper, TiN and AuAl₂, and in an earlier test by 38 in VN."}, "notes": ["The spectrum is that of independent particles, without local fields or spin–orbit coupling. The free electrons' damping isn't calculated, but taken as 0.1 eV. The transitions between bands are smeared by 0.1 eV, and their lifetimes, which would smooth peaks and dips, are left out.", "A reflectance is a flat surface's at normal incidence, and the colour is that of its mirror reflection in daylight. They and ε are means over polarisations. The film is free-standing and has that mean ε, and the sunlight is AM1.5G. The sphere is far smaller than the wavelength, and a value for a range is a mean over photon energy. The dip is the lowest clear local minimum from 390 to 750 nm, and its place is only rough.", "These are the figures of the magnetic order that is given, and can change much with that order. The plasma energy and colour can be far off if the moments are false.", "The lowest plasmon is taken as the first energy at which ε₁ rises through zero with an ε₂ under 2, or under 5 if that zero is sharp. The strongest peak of energy loss can lie far higher. Over 8 eV ε₁ often grazes zero, so the plasmon can be many eV wide, and another zero could have counted. Its energy hasn't been tested against measurement.", "The remaining notes are on the crystal's structure and ground state.", "r²SCAN puts the magnetic metals Cr, Fe and Co too low in energy beside many of their compounds, so one that has been made can seem unstable, most of all where that element is among its competing phases.", "r²SCAN can give a metal moments that are too large, or that the real one lacks, and can choose the wrong order."], "structure": {"cell": {"a": 8.458, "c": 3.916}, "sites": [["Y", "3f", 0.4065, 0, 0], ["Y", "3g", 0.7567, 0, 0.5], ["Fe", "1a", 0, 0, 0], ["Al", "2d", "1/3", "2/3", 0.5]], "relaxed_in": "r²SCAN", "starting_structure": "a calculated one from the Alexandria database"}, "values": {"unscreened_plasma_energy_of_free_electrons_eV": 2.4, "least_unscreened_plasma_energy_over_polarisations_eV": 1.59, "polarisation_of_plasmon_and_onset": "along c", "lowest_plasmon_eV": 13.01, "interband_onset_eV": null, "reflectance_percent": {"450 nm": 48, "550 nm": 41, "633 nm": 48, "650 nm": 50}, "permittivity_at_633_nm": {"ε1": -1.5, "ε2": 12}, "dip_in_reflectance": {"wavelength_nm": 520, "reflectance_percent": 40}, "interband_ε2": {"0.5 eV": 42, "0.75 eV": 43, "1 eV": 36, "1.25 eV": 22, "1.5 eV": 20, "2 eV": 12, "3 eV": 9.7, "5 eV": 5.9}, "plasmonic_quality_−ε1/ε2_at_633_nm": 0.12, "colour_CIELAB": {"L*": 71, "a*": 8, "b*": -5, "C*": 9}, "sunlight_absorbed_by_an_opaque_piece_percent": 47, "daylight_through_a_10_nm_film_percent": 38, "width_of_hyperbolic_range_eV": 0.0, "absorption_of_a_small_sphere_in_water_um2_per_um3": {"400 to 700 nm": 21, "700 to 1350 nm": 7.0}, "mean_interband_ε2_from_800_to_2500_nm": 33}, "ground_state": {"method": "r²SCAN", "program": "dft", "energy_above_hull_meV_per_atom": 59, "magnetic_order": "ferrimagnetic"}, "notes_on_the_results": {"notes": ["The free electrons' plasma energy is 2.40 eV (1.6 across c and 3.5 along c). The plasmon is given for light polarised along c, where the crystal conducts best. That polarisation's ε₁ first rises through zero at 0.70 eV, but with an ε₂ of 32 that is too damped to count as a plasmon. The lowest zero that is sharp, or has little loss, is the plasmon at 13.01 eV.", "Up to 8 eV, the mean ε₂ of the transitions between bands has a local peak of 14 at 2.7 eV. For light polarised along c, the ε₂ of the transitions between bands is already over 1 at 0.3 eV, the lowest energy that is looked at, so no onset is given. A clear window, in which it stays under 1 just above the plasmon, is looked for only where the plasmon lies under 5 eV.", "Between 0.5 and 5 eV, a small sphere of it in water absorbs with its most prominent peak at 3.36 eV, where its cross-section for each volume is 45 μm² per μm³ and ε is −0.85 + 6.7i. By 5 eV that cross-section has risen further, to 76. The sphere's plasmon needs ε₁ near −3.5 and a small ε₂.", "From 3.45 eV to 3.99 eV, ε₁ is negative for one polarisation and positive for another, and that is the widest of several such stretches. But to count as hyperbolic it has to be larger in size than ε₂ in both, and no such range is 0.05 eV wide. Within that stretch it comes nearest at 3.74 eV, where ε is 1.4 + 8.3i across c and −1.2 + 7.5i along c."]}, "run_times": {"this_property": ["r²SCAN single point with independent-particle optics (9 atoms, 468 k-points, 149 bands, k·p interpolation between the k-points, spin-polarised): 4.0 min on 4 vCPUs (AMD EPYC)."]}}